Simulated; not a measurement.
{"formula": "Sr2IrN", "space_group": "I-42d", "property": "electric field gradients and quadrupole couplings", "method": {"name": "r²SCAN+rVV10", "program": "dft", "known_error": "These runs use's own PAW data, which differ from the ground state's."}, "notes": ["The gradients are for atoms at rest. Vzz is the tensor's principal value of largest size. A coupling is the size of eQVzz/h, for the isotope's tabulated quadrupole moment Q (Stone, IAEA, INDC(NDS)-0833, 2021).", "Spin–orbit coupling is left out, which can move the gradients at and beside Ir. In our tests it moved some heavy elements' by next to nothing, and Bi's in Bi₂Se₃ by over half."], "caution": "Some of these results are doubtful; see the notes after them.", "values": {"sites": {"Sr": {"Vzz_1e21_V_per_m2": -12.1, "asymmetry": 0.14, "isotope": "87Sr", "quadrupole_coupling_size_MHz": 89.2, "highest_NQR_line_MHz": 14.8}, "Ir": {"Vzz_1e21_V_per_m2": -57.6, "asymmetry": 0.0, "Vzz_axis": "along c (towards a neighbouring N)", "isotope": "191Ir", "quadrupole_coupling_size_MHz": 1137, "highest_NQR_line_MHz": 569}, "N": {"Vzz_1e21_V_per_m2": -4.2, "asymmetry": 0.0, "isotope": "14N", "quadrupole_coupling_size_MHz": 2.08, "highest_NQR_line_MHz": 1.56}}}, "structure": {"cell": {"a": 10.594, "c": 3.776}, "sites": [["Sr", "8d", 0.4517, 0.25, 0.125], ["Ir", "4a", 0, 0, 0], ["N", "4b", 0, 0, 0.5]], "relaxed_in": "r²SCAN+rVV10", "starting_structure": "a calculated one from the Open Quantum Materials Database"}, "ground_state": {"method": "r²SCAN+rVV10", "program": "dft", "energy_above_hull_meV_per_atom": 35, "magnetic_order": "none"}, "notes_on_the_results": {"notes": ["By Löwdin's projections in the DFT code, Ir's d orbitals hold 7.78 electrons, and dxy + dx²−y² − (dxz + dyz)/2 − dz² is +0.86, with z along the axis of Vzz. These counts move charge from anions to cations, so they compare only between sites with like neighbours, and to about 0.03 electron. A positive imbalance makes Vzz more positive, but uneven p orbitals, which aren't counted, often outweigh it.", "The gradient at Ir is less sure than the known error says.", "At Sr and N, a coarser mesh of k-points may change the gradient by up to a quarter, or by 0.04 × 10²¹ V/m² where it is small.", "The remaining notes are on the crystal's structure and ground state.", "Another structure of this formula, one from Alexandria in space group P4/mmm, lies 28 meV per atom below the crystal."]}, "run_times": {"this_property": ["r²SCAN+rVV10 single point with electric field gradients (8 atoms, 2,187 k-points): 2.0 min on 4 vCPUs (Intel Xeon).", "r²SCAN+rVV10 single point with electric field gradients on a coarser k-mesh as a check (8 atoms, 1,029 k-points): 30 s on 4 vCPUs (Intel Xeon).", "r²SCAN+rVV10 single point (8 atoms, 648 k-points): 40 s on 4 vCPUs (AMD EPYC).", "Together these used 13 vCPU-minutes."]}}